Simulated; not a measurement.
{"formula": "RbLi(BH4)2", "space_group": "Cmc2_1", "property": "second-order optical susceptibility", "method": {"name": "r²SCAN perturbation theory to third order, for the electrons at low frequency with the ions held", "program": "The DFT code, with our own scripts for the figures over directions", "known_error": "In our tests on 17 crystals with gaps over 1.5 eV in r²SCAN, a main entry was typically 15% from the one measured with infrared light and at worst 3 times it, in NaNO₂, and small entries were far rougher."}, "notes": ["The response has local fields but no excitons, and keeps r²SCAN's own gap, which is about 6.3 eV on its k-mesh, though a mesh can miss the band edges.", "d is half of χ⁽²⁾, in Voigt's notation with x, y and z along a, b and c. Symmetry, and Kleinman's at low frequency, gives the entries that aren't listed, and all change sign in the inverted crystal.", "A powder's d is Kurtz and Perry's root mean square over orientations, which ignores phase matching. The largest d is a size, without its sign.", "Miller's ratio is the powder's d over the cube of the mean linear susceptibility.", "The groups that contain hydrogen are held in one orientation here. In a real crystal such groups often turn or are disordered, which can average their share of the effect away.", "The remaining notes are on the crystal's structure and ground state.", "The gap in r²SCAN is typically 20 to 30% too narrow, by our tests."], "caution": "Some of these results are doubtful; see the notes after them.", "values": {"powder_d_pm_per_V": 0.16, "largest_d_with_pump_and_harmonic_polarised_alike_pm_per_V": 0.22, "light_polarised_for_that_d": "at θ = 55° from z and φ = 0° from x", "d_pm_per_V": {"d31": 0.19, "d32": 0.13, "d33": -0.01}, "refractive_indices_for_light_polarised": {"along a": 1.569, "along b": 1.548, "along c": 1.566}, "miller_ratio_pm_per_V": 0.053}, "structure": {"cell": {"a": 4.5, "b": 14.2, "c": 7.838}, "sites": [["Rb", "4a", 0, 0.1269, 0], ["Li", "4a", 0, 0.3961, 0.0558], ["B", "4a", 0, 0.1881, 0.5843], ["B", "4a", 0, 0.4845, 0.7778], ["H", "4a", 0, 0.102, 0.5759], ["H", "4a", 0, 0.2218, 0.4412], ["H", "4a", 0, 0.4306, 0.3028], ["H", "4a", 0, 0.4692, 0.6246], ["H", "8b", 0.2191, 0.2133, 0.6648], ["H", "8b", 0.2239, 0.4505, 0.839]], "relaxed_in": "r²SCAN", "starting_structure": "a calculated one from the Materials Cloud three-dimensional crystals database, as copied in the data set Massive Atomic Diversity"}, "ground_state": {"method": "r²SCAN", "program": "dft", "energy_above_hull_meV_per_atom": 9, "magnetic_order": "none"}, "notes_on_the_results": {"notes": ["A vibration at Γ is imaginary, at 70i cm⁻¹, so in r²SCAN the crystal would distort, unless zero-point motion or heat holds it. The values are for the structure as it stands.", "The remaining notes are on the crystal's structure and ground state.", "The crystal lies 9 meV per atom above another structure of this formula, one built by analogy with a form of KLiB₂H₈, in space group Pnma."]}, "run_times": {"this_property": ["r²SCAN DFPT Raman tensors and χ⁽²⁾ with their ground state (24 atoms, 12 k-points, 96-point k-mesh for the density and further k-points of its own for the field's response): 51 s on 16 vCPUs (Intel Xeon)."]}}